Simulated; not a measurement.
{"formula": "Rb5AsS4Cl2", "space_group": "Amm2", "property": "band gap", "method": {"name": "HSE06, without phonons or spin–orbit coupling, but for the values that name the coupling", "program": "dft", "known_error": "In our tests on 150 semiconductors to which it gave 1 to 4 eV, HSE06 missed the measured gap by 0.3 eV on average, and was up to about 1 eV too narrow in ionic ones."}, "notes": ["Coordinates of k are in the reciprocal axes of the conventional cell."], "structure": {"cell": {"a": 9.797, "b": 10.742, "c": 7.751}, "sites": [["Rb", "2a", 0, 0, 0], ["Rb", "8f", 0.2604, 0.1902, 0.4889], ["As", "2b", 0.5, 0, 0.9613], ["S", "4c", 0.3182, 0, 0.1237], ["S", "4e", 0.5, 0.1616, 0.7937], ["Cl", "4d", 0, 0.2381, 0.7409]], "relaxed_in": "r²SCAN+rVV10", "starting_structure": "a calculated one from the Alexandria database"}, "values": {"band_gap_eV": 3.38, "gap_type": "direct", "valence_top_at": "zone-boundary point k = (0, 1, 0)", "conduction_bottom_at": "zone-boundary point k = (0, 1, 0)", "least_direct_gap_eV": 3.38, "band_gap_with_spin_orbit_eV": 3.38}, "ground_state": {"method": "r²SCAN+rVV10", "program": "dft", "energy_above_hull_meV_per_atom": 67, "band_gap_eV": 2.53, "magnetic_order": "none"}, "notes_on_the_results": {"notes": ["Spin–orbit coupling doesn't change the gap in r²SCAN on this structure, and so is taken not to change HSE06's."]}, "run_times": {"this_property": ["HSE06 single point (12 atoms, 32 k-points): 23 s on 16 vCPUs (Intel Xeon).", "r²SCAN single point, 2 runs (12 atoms): 17 s (32 k-points) and 35 s (96 k-points) on 4 vCPUs (Intel Xeon).", "r²SCAN single point with band energies (12 atoms, 32 k-points, bands at 54 k-points): 16 s on 16 vCPUs (Intel Xeon).", "r²SCAN single point with band energies (12 atoms, 32 k-points, bands at 4 k-points): 21 s on 4 vCPUs (Intel Xeon).", "r²SCAN+SOC single point with band energies (12 atoms, 32 k-points, with a search for the band edges over many further k-points): 71 s on 16 vCPUs (Intel Xeon).", "Together these used 34 vCPU-minutes.", "Of these, the runs added for a study of the band edges with spin–orbit coupling (methods run: r²SCAN, r²SCAN+SOC) used 28 vCPU-minutes.", "A calculation may also rest on runs that weren't added for it."]}}